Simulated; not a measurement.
{"formula": "RuAs2", "space_group": "Pnnm", "property": "relaxed structure and ground state", "method": {"name": "r²SCAN", "program": "ABINIT 10.8.3", "in_general": "The crystal is relaxed with density functional theory in ABINIT, a plane-wave PAW code, using r²SCAN, a meta-GGA functional, with spin. DFT starts from a learned potential's guess (PET-MAD or PET-OMat) where that lies near the starting structure, and from the starting structure too where the guess goes far. A few collinear magnetic orders are tried wherever a moment survives, and the relaxation keeps the starting symmetry unless such an order lowers it. All this is at 0 K, for perfectly ordered crystals, without zero-point energy, spin–orbit coupling, a Hubbard U or long-range dispersion forces. ABINIT's PAW files are the JTH set, which was made with PBE."}, "structure": {"cell": {"a": 5.438, "b": 6.21, "c": 3.003}, "sites": [["Ru", "2a", 0, 0, 0], ["As", "4g", 0.1706, 0.3667, 0]], "relaxed_in": "r²SCAN", "starting_structure": "a measured one from the Crystallography Open Database", "before_relaxation": {"space_group": "Pnnm", "cell": {"a": 5.428, "b": 6.183, "c": 2.968}, "sites": [["Ru", "2a", 0, 0, 0], ["As", "4g", 0.17, 0.3666, 0]]}}, "values": {"volume_Å3_per_atom": 16.9, "density_g_per_cm3": 8.22, "formation_energy_eV_per_atom": -0.451, "band_gap_eV": 0.54, "least_direct_gap_eV": 0.93, "magnetic_order": "none"}, "measured": ["Measured at an unlisted temperature: a = 5.428 Å, b = 6.183 Å and c = 2.968 Å (Acta Chemica Scandinavica A 31, 253, 1977; COD 9009914). The relaxed volume is 1.8% larger. In the measured cell, the relaxed fractional coordinates put every atom within 0.01 Å of its measured place."], "notes_on_the_results": {"notes": ["Relaxed RuAs₂: space group Pnnm, 6 atoms in the primitive cell, 16.90 Å³ per atom, 8.22 g/cm³", "Neighbours: Ru has 6 As (2 at 2.46 and 4 at 2.48 Å) and 2 Ru at 3.00 Å [RuAs₆ octahedron, angles 75 to 105°]. As has 3 Ru (1 at 2.46 and 2 at 2.48 Å) and 1 As at 2.49 Å.", "Formation energy: −0.451 eV per atom, from hcp Ru (space group P6_3/mmc) and black As (space group Cmce, not its usual form).", "Magnetism: no moments survive from a start with parallel spins.", "Band gap (r²SCAN): 0.54 eV, indirect, from a point near k = (0.5, 0.5, 0.16) to a point near k = (0, 0, 0.25). The least direct gap is 0.93 eV, at a point near k = (0, 0.24, 0.25). Here k is in the reciprocal axes of the conventional cell."]}, "run_times": {"this_calculation": ["ABINIT, r²SCAN single point, 3 runs (6 atoms): from 87 s (200 k-points) to 2.1 min (54 k-points, spin-polarised, light settings) on 16 vCPUs (AMD EPYC), summing to 5.3 min.", "The learned potential PET-OMat, finite-difference Hessian to precondition DFT's relaxation (6 atoms): 8 s on 4 vCPUs (Intel Xeon).", "ABINIT, r²SCAN relaxation (6 atoms, 108 k-points, 2 steps): 3.8 min on 16 vCPUs (AMD EPYC).", "ABINIT, r²SCAN single point with band energies (6 atoms, 200 k-points, bands at 313 k-points): 3.2 min on 16 vCPUs (AMD EPYC).", "Together these used 3.3 vCPU-hours."]}}